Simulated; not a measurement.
{"formula": "AgCd2GaS4", "space_group": "Pmn2_1", "property": "the band gap in LAK, TASK, mTASK or HLE17, semilocal stand-ins for a hybrid", "method": {"name": "a meta-GGA made for gaps, starting from the crystal as relaxed in r²SCAN", "program": "VASP 6.6.1", "settings": {"functional": "HLE17"}, "run_in": "HLE17", "in_general": "Each meta-GGA is self-consistent on the ground state's structure and magnetic order, without spin–orbit coupling. Against measured gaps, our mean signed errors for s–p semiconductors and for insulators over 4.5 eV were: TASK +0.1 and −0.5 eV, mTASK +0.4 and +0.5, LAK −0.2 and −2.4, HLE17 −0.3 and −1.7, and r²SCAN −0.6 and −2.5. All were low for oxides with empty d shells, and TASK averaged −0.7 in oxides and fluorides. VASP gives the levels, and our own scripts find the band edges. Any check in GPAW calls Libxc through a wrapper of our own for LAK and HLE17, and makes some of its PAW files afresh.", "caveats": ["HLE17's authors scaled its exchange and correlation empirically, partly to match semiconductors' measured band gaps, and this crystal may have been among those used."]}, "values": {"band_gap_in_HLE17_in_eV": 2.09, "excess_of_the_least_direct_gap_over_the_band_gap_in_HLE17_in_eV": 0}, "structure": {"cell": {"a": 8.178, "b": 6.926, "c": 6.631}, "sites": [["Ag", "2a", 0, 0.1596, 0], ["Cd", "4b", 0.2472, 0.3239, 0.496], ["Ga", "2a", 0, 0.8228, 0.4998], ["S", "2a", 0, 0.1338, 0.6146], ["S", "2a", 0, 0.8201, 0.1557], ["S", "4b", 0.2324, 0.6749, 0.6125]], "relaxed_in": "r²SCAN", "starting_structure": "a measured one from the Crystallography Open Database"}, "notes_on_the_results": {"notes": ["Band gap in HLE17, by VASP, on the structure that r²SCAN gave: 2.09 eV, direct, at Γ.", "Band gap in r²SCAN itself, by our DFT code in the ground state: 1.59 eV, direct, at Γ."]}, "run_times": {"this_calculation": ["VASP, HLE17 ground state and band-edge search (16 atoms, 36 k-points): 12 min on 16 vCPUs (AMD EPYC)."]}}